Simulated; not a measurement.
{"formula": "InS", "space_group": "Immm", "property": "refractive index and optical absorption", "method": {"name": "r²SCAN+rVV10 by independent particles, moved to HSE06's gap, without excitons, local fields, phonons or spin–orbit coupling", "program": "dft", "known_error": "In our tests on 54 crystals with direct gaps over 1.2 eV, it missed the refractive index measured below the gap by 3% on average, while Abbe numbers were about a quarter too high, and absorption near the edge was often only half the measured."}, "notes": ["The onsets share the error of HSE06's gap. In our tests on 150 semiconductors to which it gave 1 to 4 eV, HSE06 missed the measured gap by 0.3 eV on average, and was up to about 1 eV too narrow in ionic ones.", "Coordinates of k are in the reciprocal axes of the conventional cell.", "The remaining notes are on the crystal's structure and ground state.", "The gap in r²SCAN+rVV10 is typically 20 to 30% too narrow, by our tests."], "caution": "The crystal's structure or ground state is in some doubt; see the notes after the results.", "structure": {"cell": {"a": 3.902, "b": 5.578, "c": 9.54}, "sites": [["In", "4i", 0, 0, 0.1451], ["S", "4j", 0.5, 0, 0.312]], "relaxed_in": "r²SCAN+rVV10", "starting_structure": "a calculated one from the Alexandria database"}, "values": {"refractive_index_at_long_wavelengths": 2.66, "electronic_permittivity": 7.07, "refractive_index_at_589_nm": 2.95, "refractive_index_at_589_nm_by_polarisation": {"along a": 2.64, "along b": 3.01, "along c": 3.19}, "birefringence_at_long_wavelengths": 0.275, "birefringence_at_589_nm": 0.548, "abbe_number": null, "onset_of_direct_absorption_at_1_per_μm_eV": 2.35, "onset_above_band_gap_eV": 0.12, "onset_of_direct_absorption_at_10_per_μm_eV": 3.06, "direct_absorption_at_589_nm_per_μm": 0, "efficiency_of_an_ideal_solar_cell_0.5_μm_thick_by_direct_absorption_percent": 14.2}, "ground_state": {"method": "r²SCAN+rVV10", "program": "dft", "energy_above_hull_meV_per_atom": 21, "magnetic_order": "none"}, "notes_on_the_results": {"notes": ["Every transition is moved up by 0.45 eV, which makes the least direct gap 2.34 eV, as in HSE06. The band gap in HSE06 is 2.23 eV, and without phonons nothing is absorbed between the two.", "The transition across r²SCAN+rVV10's least direct gap, at a point near k = (0, 0, 0.69), is allowed: its Kane energy 2|p|²/m is 3.07 eV, as a mean over polarisations (0.00 along a, 0.00 along b and 9.2 along c).", "Some polarisation reaches 1 per μm at 2.34 eV, and at 3.00 eV all of them do, a spread of 0.67 eV. By axis, it is first reached at 3.00 eV along a, 2.83 eV along b and 2.34 eV along c.", "Up to 9 eV, the mean ε₂, smoothed by 0.1 eV, has peaks of 9.4 at 3.9 eV and 15 at 5.0 eV.", "The mean index rises by 0.2949 from 656 to 486 nm, for an Abbe number of 6.6, which doesn't count, since the crystal absorbs at or near those wavelengths.", "Sunlight (AM1.5G) offers 10.1 mA/cm² above the band gap of 2.23 eV, of which a film 500 nm thick on a mirror, with no reflection at its front, absorbs 8.0 by direct transitions. With only the radiative loss of a perfect absorber with that gap, a film's efficiency would be 14.2%.", "The remaining notes are on the crystal's structure and ground state.", "The crystal's relaxation began in space group C2/m with 4 atoms in the primitive cell, and ended within 0.03 Å of the higher symmetry of space group Immm.", "The crystal's strongest bonds, judged by their lengths, formed layers before its relaxation, and now form a three-dimensional network.", "The crystal lies 21 meV per atom above another structure of this formula, a measured one (COD 1540925) in space group Pnnm."]}, "run_times": {"this_property": ["HSE06 single point with band energies (4 atoms, 80 k-points, bands at 6 k-points): 12 s on 16 vCPUs (AMD EPYC).", "r²SCAN+rVV10 single point with independent-particle optics (4 atoms, 147 k-points, 39 bands, k·p interpolation between the k-points): 13 s on 4 vCPUs (AMD EPYC).", "r²SCAN+rVV10 single point with independent-particle optics (4 atoms, 147 k-points, 1 k-point for the optics, 8 empty bands): 7 s on 4 vCPUs (AMD EPYC).", "Together these used 4.5 vCPU-minutes."]}}